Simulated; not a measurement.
{"step": "Cu(P(CH3)3)(Cp)* → Cu(P(CH3)3)* + (Cp)*", "covered_by": "Cu*, 40 in the cell, or 21.9 a nm²", "abbreviations": {"Cp": "cyclopentadienyl, C5H5"}, "face": "θ-CuAl₂(001)", "about": "Part of a network of reactions for the thermal atomic layer deposition of CuAl2 on itself. The slab was cut from the crystal at rev-vdW-DF2's lattice (a = 6.044, c = 4.870 Å), and is 7.1 Å thick, with its lowest 55% of atoms held and Al outermost. In rev-vdW-DF2 it had the lowest surface energy of 29 endings of 9 low-index faces that aren't polar, each in its smallest cell, at chemical potentials midway between those of the film's equilibria with its two neighbouring solids. In rev-vdW-DF2's tests of this slab with Cl, CO and an adatom, a finer k-mesh than the energies' moved an energy of adsorption by up to 0.07 eV (5.8%), a wider cell (where the site was the same) by 0.02 eV (1.8%), and more held layers by 0.10 eV (8.0%), where the percentages are of those energies' mean size. The film is taken to be this form of the crystal, though it may grow in another, or be amorphous.", "method": "Plane-wave PAW DFT in our DFT code. rev-vdW-DF2 made the structures and vibrations, from starts that learned potentials proposed, and r²SCAN+rVV10, optB88-vdW and RPBE are single points on those structures. optB88-vdW is close kin to rev-vdW-DF2, so their agreement shows little. RPBE has no dispersion, so it binds large fragments too weakly, to the slab and to each other. A star marks what is adsorbed. Energies are electronic, with no zero-point energy unless they say so. PET-MAD ran with D3 dispersion. The slab is Al80Cu30, with its lowest 60 atoms held, in a cell of 1.83 nm² by 30 Å, with a dipole correction. Its k-mesh is 2×2 shifted for structures and 3×3 for energies, which are extrapolated from a Gaussian smearing of 0.2 eV. Each energy had a search for lower electronic states. rev-vdW-DF2's also tested for a magnet, and the other methods have spin only where it found one. In a bond or a structure the slab's atoms are marked (s) and the layer's (l), and z is from the slab's highest atom under the layer alone. Atoms count as bonded within 1.22 times the sum of their covalent radii plus 0.1 Å, and hollows of different stacking aren't told apart. Wavenumbers are with the slab held still, so by the reduced mass the stretch of a bond to one of its atoms is too low, by up to about half where that atom is much the lighter. The layer is held still too, so the stretch of a heavy atom's bond to one of its light atoms can be several times too low. The layer serves as the surface. Its atoms stay near their places in the lowest arrangement found in which all touch the slab, and none of the slab's moves by over about 1.8 Å. Each energy is taken against that layer alone. Whatever the equation names is added to the whole layer. Whether such a layer would form, or last at a process's temperature, isn't tested here. Each reactant and product is at its lowest found, in a cell of its own with the whole layer.", "the_layer_alone_in_rev-vdW-DF2": {"copies_by_their_bonds": {"Cu to 1 Al": 15, "Cu to 4 Al": 12, "Cu to 6 Al and 2 Cu": 3, "Cu to 2 Al": 3, "Cu to 3 Al and 1 Cu": 2, "Cu to 3 Al": 2, "Cu to 7 Al and 2 Cu": 1, "Cu to 6 Al and 1 Cu": 1, "Cu to 6 Al": 1}, "contacts_of_bonding_length_between_copies": {"Cu–Cu": 100}, "it_rebuilds_the_face": "It moves atoms of the slab by up to about 1.6 Å."}, "search": "The learned potential PET-MAD began 32 scans, and refined the lowest. DFT tried 3 of its lowest paths, and a lower one may exist. Moves between sites are taken to be faster than the step.", "known_errors": ["Against 15 barriers of small molecules on Ru, Rh, Ir and NiAl, derived from measurements (three are those of functionals that match molecular beams, one of them RPBE), the mean absolute error was 0.41 eV (46% of the mean size) in rev-vdW-DF2, 0.50 (55%) in r²SCAN+rVV10, 0.35 (39%) in optB88-vdW and 0.16 (18%) in RPBE. On average rev-vdW-DF2 put the 7 from the gas 0.56 eV (77%) too low, the 5 splittings on the surface 0.29 eV (31%) too low and the 3 recombinations 0.28 eV (22%) too high. In rev-vdW-DF2, 29 differences between them of over 0.2 eV (0.87 on average) were 58% off, and 86% had the right sign. So rev-vdW-DF2 missed our pass mark (0.2 eV and 25%, with differences under 50% off and 85% right in sign). RPBE met it. Trends between faces are barely tested. No measured case had a halogen, a precursor or a large ligand, or was on Mo or a silicide.", "In all 26 whole reactions that were checked against tabulated enthalpies (of metal halides, carbonyls and RuO₄), all four methods put the way from the gaseous precursor to the film too far uphill, by a mean 1.6 to 1.9 eV a molecule (47% to 57% of the mean size). Their spread doesn't show this error, and how it's shared among the steps is unknown.", "That check is of clean faces. Among spectators only two values were checked, water's binding among O on Ru and CO's barrier to burning among O on Rh (with 0.44 of a layer, against the measured 0.5), and the mean absolute error was 0.18 eV (20% of the mean size) in rev-vdW-DF2, 0.33 (37%) in r²SCAN+rVV10, 0.18 (21%) in optB88-vdW and 0.27 (30%) in RPBE. These are too few for a pass.", "A lower arrangement may exist. A fragment that is no step's reactant has seldom had such a start.", "Of 161 random states and tops on covered faces, a search twice as long from another seed found one lower by over 0.1 eV for 29 (18%), by 1.12 eV at most, and only a higher one for 25. It found one for 1 of the 2 that had none.", "In 14 random cases with no spin in the narrower cells, VASP's r²SCAN+rVV10 gave the saddles' heights over their two ends within 0.008 eV of this program's on average (1.0% of their mean size), and 0.04 eV at worst."], "outcome": "The top is a saddle that was converged on DFT's forces, with a negative curvature along its mode. DFT relaxations from its two sides gave the structures before and after it. Those could stop at 0.05 eV/Å, so either may be a shelf and no true minimum.", "top_above_the_reactants_eV": {"covered": {"rev-vdW-DF2": 0.03, "r²SCAN+rVV10": 0.01, "optB88-vdW": 0.02, "RPBE": 0.04, "range": "0.03 eV, of values near zero (0.02 eV without RPBE)"}, "clean": {"rev-vdW-DF2": 0.04, "r²SCAN+rVV10": 0.06, "optB88-vdW": 0.03, "RPBE": 0.01}}, "top_above_the_free_molecule_eV": {"covered": {"rev-vdW-DF2": -2.6, "r²SCAN+rVV10": -3.1, "optB88-vdW": -2.74, "RPBE": -0.77, "range": "2.33 eV, 101% of their mean size (0.50 eV without RPBE)", "signs": "agree"}, "clean": {"rev-vdW-DF2": -1.73, "r²SCAN+rVV10": -1.72, "optB88-vdW": -1.91, "RPBE": -0.46}}, "rise_of_the_top_from_the_clean_face_eV": {"rev-vdW-DF2": -0.87, "r²SCAN+rVV10": -1.38, "optB88-vdW": -0.83, "RPBE": -0.31, "range": "1.07 eV, 126% of their mean size (0.55 eV without RPBE)", "signs": "agree"}, "rates": {"about": "By transition-state theory, at kT/h over the highest in free energy of the top and the two sides, with no tunnelling, diffusion or count of equivalent paths. Where two fragments meet, a constant is per site, and is to be multiplied by both coverages. The adsorbate's atoms vibrate harmonically on a rigid slab, with imaginary modes and those under 50 cm⁻¹ raised to that, which understates the entropy of what is loosely bound. They leave out the layer's own vibrations and the entropy of its arrangements. The products apart have no energy here, so no rise to them is counted.", "°C": [200, 300, 400], "forward": {"rev-vdW-DF2_zero_point_change_to_the_top_eV": 0.0, "rev-vdW-DF2_prefactor_over_the_top_at_300_°C_per_s": "2.9e+12", "log10_rate_constant_per_s": {"rev-vdW-DF2": [12.2, 12.2, 12.3], "r²SCAN+rVV10": [12.3, 12.4, 12.4], "optB88-vdW": [12.3, 12.3, 12.4], "RPBE": [12.1, 12.1, 12.2], "range": [0.2, 0.3, 0.2], "range_without_RPBE": [0.1, 0.2, 0.1]}}, "from_the_gas": {"about": "Of an ideal gas that is trapped at every collision, and then either leaves or takes this step, on 15 sites a nm².", "collisions_per_site_and_s_at_10_Pa": [5600.0, 5100.0, 4700.0], "log10_chance_per_collision": {"rev-vdW-DF2": [0.0, 0.0, 0.0], "r²SCAN+rVV10": [0.0, 0.0, 0.0], "optB88-vdW": [0.0, 0.0, 0.0], "RPBE": [0.0, -0.1, -0.5], "range": [0.0, 0.1, 0.5], "range_without_RPBE": [0.0, 0.0, 0.0]}}}, "in_rev-vdW-DF2": {"apart": {"Cu(P(CH3)3)(Cp)*": "Cu to 4 Cu; C to 1 Cu (×3)"}, "along_the_path": {"before": {"eV_against_the_top_on_the_structures_mesh": -0.03, "parting_Cu1–C21_Å": 2.35, "bonded": "Cu to 4 Cu; C to 1 Cu (×3)"}, "top": {"eV_against_the_top_on_the_structures_mesh": 0.0, "parting_Cu1–C21_Å": 2.81, "bonded": "Cu to 3 Cu; C to 1 Cu (×3)"}, "after": {"eV_against_the_top_on_the_structures_mesh": -0.27, "parting_Cu1–C21_Å": 4.0, "bonded": "Cu to 5 Cu; C to 1 Cu (×4)"}}, "at_the_top": {"bonds_to_the_slab_Å": {"Cu1–Cu(l)": [2.38, 2.54, 2.54], "C15–Cu(l)": [2.14], "C17–Cu(l)": [2.25], "C19–Cu(l)": [2.17]}, "own_bonds_Å": {"Cu1–P6": 2.24, "C2–P6": 1.83, "P6–C7": 1.83, "P6–C11": 1.84, "C15–C17": 1.45, "C17–C19": 1.43, "C19–C21": 1.43, "C15–C23": 1.43, "C21–C23": 1.42}, "bader_charge_e": -0.02, "bader_charges_e": {"Cu1": 0.14, "C2": -0.54, "P6": 1.55, "C7": -0.56, "C11": -0.52, "C15": -0.15, "C17": -0.12, "C19": -0.13, "C21": -0.09, "C23": -0.09}, "work_function_eV": {"the_layer_alone": 4.74, "with_it": 3.96}, "wavenumbers_cm-1": "25 41 45 47 69 77 89 99 114 130 158 163 190 208 221 235 240 244 260 266 335 587 592 648 678 706 716 719 750 772 805 809 824 828 830 835 930 933 937 975 997 1035 1044 1088 1236 1267 1269 1290 1318 1324 1387 1391 1393 1400 1402 1405 1418 1424 2914 2921 2949 2993 3002 3016 3024 3025 3048 3099 3102 3120 3129 3143", "structure_Å": "Cu1 0.00 0.00 3.14; C2 -2.04 1.40 5.52; H3 -2.15 2.11 6.35; H4 -2.76 1.65 4.72; H5 -2.28 0.38 5.87; P6 -0.35 1.44 4.82; C7 -0.09 3.22 4.49; H8 0.93 3.38 4.10; H9 -0.79 3.57 3.72; H10 -0.24 3.81 5.41; C11 0.71 1.23 6.31; H12 0.62 0.22 6.73; H13 0.43 1.97 7.07; H14 1.76 1.40 6.03; C15 2.55 -2.89 4.44; H16 3.63 -3.07 4.48; C17 1.56 -3.91 4.23; H18 1.77 -4.96 4.03; C19 0.29 -3.37 4.61; H20 -0.63 -3.94 4.75; C21 0.50 -2.02 5.02; H22 -0.28 -1.39 5.45; C23 1.88 -1.73 4.94; H24 2.38 -0.82 5.27; Cu(l) -0.30 1.58 1.17; Cu(l) 2.18 0.67 2.03; Cu(l) 0.59 -1.06 1.10; Cu(l) 2.59 -1.80 2.60; Cu(l) 0.35 -3.26 2.44"}}, "doubts": ["Some of these results are doubtful; see the notes after them."], "notes_on_the_results": {"doubts": ["Cu(P(CH3)3)(Cp)* has a ring that lies on the surface, and holds its Cu by only one carbon, so it's well on the way to splitting.", "On PET-MAD 22 of 112 starts of Cu(P(CH3)3)(Cp)* broke up, so it may split as it lands. Its state is only the lowest that stayed whole.", "On a rigid slab the saddle has no imaginary mode, so its lowest one is left out of the rates.", "The layer itself may not last. In rev-vdW-DF2 a structure of it in which one of the slab's atoms left its site lay 0.98 eV lower, and was set aside."]}, "run_times": ["a search for a fragment's layers with the learned potential PET-MAD (153 atoms): 6,309 s on 16 vCPUs (AMD EPYC).", "anneals by molecular dynamics, and relaxations with a learned potential, and not DFT (150 atoms): 49 s on one shared H100.", "relaxations with a learned potential, and not DFT (150 atoms): 2 s on one shared H100.", "rev-vdW-DF2 relaxation of a slab in our DFT code, 4 runs (150 atoms): 393 to 1,062 s each on 16 vCPUs (AMD EPYC, Intel Xeon).", "a run of our DFT code that needed more memory, 3 runs (150 to 174 atoms): 396 to 955 s each on 16 vCPUs (AMD EPYC, Intel Xeon).", "rev-vdW-DF2 single point on a slab in our DFT code, with a search for lower electronic states, 3 runs (150 to 174 atoms): 254 to 396 s each on 32 vCPUs (AMD EPYC, Intel Xeon).", "a search for a fragment's poses with the learned potential PET-MAD (174 atoms): 3,253 s on 16 vCPUs (Intel Xeon).", "a search for a step's saddles with the learned potential PET-MAD (174 atoms): 2,372 s on 16 vCPUs (Intel Xeon).", "rev-vdW-DF2 search for a saddle and its ends in our DFT code, with the learned potential PET-MAD choosing the steps (174 atoms): 5,862 s on 16 vCPUs (Intel Xeon).", "r²SCAN+rVV10 single point on a slab in our DFT code, with a search for lower electronic states, 2 runs (150 to 174 atoms): 543 to 1,049 s each on 16 vCPUs (Intel Xeon).", "optB88-vdW single point on a slab in our DFT code, with a search for lower electronic states, 2 runs (150 to 174 atoms): 149 to 191 s each on 16 vCPUs (AMD EPYC).", "RPBE single point on a slab in our DFT code, with a search for lower electronic states, 2 runs (150 to 174 atoms): 113 to 150 s each on 16 vCPUs (AMD EPYC).", "rev-vdW-DF2 single point on a slab in our DFT code, with a search for lower electronic states (150 atoms): 217 s on 16 vCPUs (Intel Xeon).", "rev-vdW-DF2 force constants of an adsorbate by finite differences in our DFT code, 4 runs (174 atoms): 1,609 to 3,612 s each on 16 vCPUs (AMD EPYC, Intel Xeon)."]}